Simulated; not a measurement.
{"formula": "CaMnMo2O8", "space_group": "I-4m2", "property": "relaxed structure and formation energy", "method": {"name": "r²SCAN+U (U = 1.7 eV on Mn and 2.7 eV on Mo)", "program": "dft", "known_error": "On oxides and halides with a U in our tests, it missed measured formation enthalpies by 0.03 eV per atom and volumes by 1% on average. Its competing phases and elements may have used any of our builds. Put on one zero, their energies agreed within 0.13 meV per atom in nine of ten, but about one magnetic run in fifty ended in another state."}, "notes": ["A learned potential took the relaxation's first steps, and DFT finished it. No distortion of lower symmetry was looked for, except any that an order of spins or orbitals brings, so the crystal may be unstable against one.", "The hull is built from a list of measured and predicted phases of these elements, in the same method. Most of those were relaxed by a learned potential and then loosely by DFT, which in a few left the potential's cell as it was.", "The energies of the metals with a U, and of O₂, F₂ and Cl₂, each have a shift that is fitted to measured formation enthalpies.", "A label such as Mo1 counts that element's sites, in the structure's order.", "The formation energy is relative to fcc Ca, Mn's fitted energy, Mo's fitted energy and O₂'s fitted energy.", "Our list of phases has no other structure of this formula, so none was compared.", "Its gap is called direct or indirect in the zone of the magnetic cell, which is twice as large as the crystal's primitive cell and folds its bands.", "In our tests on oxides of divalent Mn or Ni, the gap in r²SCAN with a U was mostly too narrow, by up to 1.8 eV.", "r²SCAN+U can choose the wrong magnetic order, or give one to a crystal that really has none."], "values": {"formation_energy_eV_per_atom": -2.282, "energy_above_hull_meV_per_atom": 82, "band_gap_eV": 3.61, "gap_is_direct": true, "least_direct_gap_eV": 3.61, "density_g_per_cm3": 4.09, "volume_Å3_per_atom": 14.04, "magnetic_order": "antiferromagnetic", "kind_of_order_is_decided_in_this_method": true, "net_moment_μB_per_formula_unit": 0.0, "dimensions_of_bonding": 3, "is_polar": false, "nearest_neighbours_Å": {"Mo–O": 1.76, "Mn–O": 2.24, "Ca–O": 2.27}, "neighbours": {"Ca": "8 O (4 at 2.27 and 4 at 2.64 Å) [distorted CaO₈ triangular dodecahedron]", "Mn": "8 O (4 at 2.24 and 4 at 2.60 Å) [distorted MnO₈ triangular dodecahedron]", "Mo1": "4 O at 1.77 Å [MoO₄ tetrahedron]", "Mo2": "4 O at 1.76 Å [MoO₄ tetrahedron, angles 103 to 113°]", "O1": "1 Mo at 1.77 Å, 1 Mn at 2.24 Å (Mo–O–Mn 158°) and 1 Ca at 2.64 Å", "O2": "1 Mo at 1.76 Å, 1 Ca at 2.27 Å and 1 Mn at 2.60 Å"}, "shortest_distances_of_other_pairs_Å": {"Ca–Mo": 3.3, "Mn–Mo": 3.3, "Ca–Mn": 3.94, "Mo–Mo": 3.94}, "lowest_mixture_of_other_formulas": [{"formula": "CaMoO4", "space_group": "I4_1/a", "share_of_atoms": 0.5, "formation_energy_eV_per_atom": -2.662, "structure_is_from": "the Materials Project"}, {"formula": "MnMoO4", "space_group": "P2/c", "share_of_atoms": 0.5, "formation_energy_eV_per_atom": -2.067, "structure_is_from": "the Materials Project"}], "energy_above_that_mixture_meV_per_atom": 82}, "structure": {"cell": {"a": 7.15, "c": 6.593}, "sites": [["Ca", "2a", 0, 0, 0], ["Mn", "2c", 0, 0.5, 0.25], ["Mo", "2b", 0, 0, 0.5], ["Mo", "2d", 0, 0.5, 0.75], ["O", "8i", 0.1978, 0, 0.6625], ["O", "8i", 0.3074, 0, 0.0839]], "relaxed_in": "r²SCAN+U (U = 1.7 eV on Mn and 2.7 eV on Mo)", "before_relaxation": {"source": "a calculated one from the Alexandria database", "space_group": "I-4m2", "cell": {"a": 7.246, "c": 6.69}, "sites": [["Ca", "2a", 0, 0, 0], ["Mn", "2c", 0, 0.5, 0.25], ["Mo", "2b", 0, 0, 0.5], ["Mo", "2d", 0, 0.5, 0.75], ["O", "8i", 0.1983, 0, 0.6631], ["O", "8i", 0.3066, 0, 0.0837]]}}, "notes_on_the_results": {"notes": ["Through its 8 O, Ca shares edges with 4 Mn and 2 Mo, and corners with 4 Mo. Through its 8 O, Mn shares edges with 4 Ca and 2 Mo, and corners with 4 Mo. Through its 4 O, Mo1 shares edges with 2 Ca, and corners with 4 Mn. Through its 4 O, Mo2 shares edges with 2 Mn, and corners with 4 Ca.", "The MnMoO₄ in the mixture lies 17 meV per atom below a measured form, which is in space group C2/m (COD 1527061).", "Occupations of the d shells' natural orbitals, out of 1 for each spin, with U = 1.7 eV on Mn and 2.7 eV on Mo: Mn, majority 1.00 × 2, 0.99 × 2, 0.98 and minority 0.06, 0.04 × 3, 0.02; Mo1, 0.40 × 4, 0.39 in both spins; Mo2, 0.40 × 5 in both spins."]}, "run_times": {"relaxation_and_ground_state": ["The learned potential PET-OMat, first guess at the structure, which DFT may not use (12 atoms): 15 s on 4 vCPUs (AMD EPYC).", "r²SCAN+U single point, 5 runs (spin-polarised): from 10 s (12 atoms, 4×4×4 k-mesh, light settings) to 23 s (24 atoms, 32 k-points, light settings) on 4 vCPUs (AMD EPYC), summing to 87 s.", "r²SCAN+U single point, 3 runs (spin-polarised): from 10 s (24 atoms, 32 k-points, light settings) to 20 s (24 atoms, 108 k-points) on 16 vCPUs (AMD EPYC), summing to 47 s.", "r²SCAN+U relaxation (12 atoms, 4×4×4 k-mesh, spin-polarised, 5 steps): 20 s on 4 vCPUs (AMD EPYC).", "r²SCAN+U single point with band energies, 2 runs (24 atoms, 108 k-points, spin-polarised): 18 s (bands at 3 k-points) and 42 s (bands at 35 k-points) on 16 vCPUs (AMD EPYC).", "Together these used 37 vCPU-minutes."]}}